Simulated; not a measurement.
{"series": "Loss of F from GeF3Z as a radical, in the gas", "what_changes": "the ligand Z, which stays", "about": "These values are gathered from the members' own records, and the series may have further members that aren't given here. A pair of members is compared in the methods that have both. The methods disagree on it if two put it in opposite orders, each by more than any stated margin, and it's otherwise too close to tell if one is within that margin. Signs are counted likewise. A percentage is null where the mean size is within the margin. Agreement between methods doesn't show that they're right.", "quantities": [{"quantity": "the reaction's enthalpy at 298 K, in kJ/mol", "methods_and_checks": ["Single points, in Gaussian bases, on PBE0-D3(BJ) structures, with shared vibrational and spin–orbit terms. CCSD(T) is in a triple-zeta basis, with MP2's correction to quadruple zeta. A member may never have been made. The check that follows covers only the members that are marked as within it. On 36 measured main-group bond enthalpies (nearly all to H, halogens or alkyls, and none of them to Ga or In), ωB97M-V is off by a mean of 10 kJ/mol (3.1%), and passes the marks that were set beforehand."], "members": [{"member": "GeHF3 (Z = H)", "note": "It's within the check.", "ωB97M-V": 527.3, "PBE0-D3(BJ)": 516.7, "r²SCAN-D4": 523.9, "ωB97M(2)": 535.2, "CCSD(T)": 540.7}, {"member": "GeMeF3 (Z = Me)", "note": "It's within the check.", "ωB97M-V": 533.9, "PBE0-D3(BJ)": 522.9, "r²SCAN-D4": 529.9, "ωB97M(2)": 541.2, "CCSD(T)": 546.4}, {"member": "GeF4 (Z = F)", "note": "It's within the check.", "ωB97M-V": 507.8, "PBE0-D3(BJ)": 498.4, "r²SCAN-D4": 505.4, "ωB97M(2)": 516.2, "CCSD(T)": 526.0}, {"member": "GeF3Cl (Z = Cl)", "note": "It's within the check.", "ωB97M-V": 504.7, "PBE0-D3(BJ)": 493.5, "r²SCAN-D4": 500.9, "ωB97M(2)": 513.8, "CCSD(T)": 520.4}, {"member": "GeF3(OH) (Z = OH, hydroxo)", "note": "It's within the check.", "ωB97M-V": 514.5, "PBE0-D3(BJ)": 504.1, "r²SCAN-D4": 509.9, "ωB97M(2)": 522.6, "CCSD(T)": 531.4}], "agreement": {"margin": 4.0, "all methods": {"on_each_member's_sign": {"agree": 5, "disagree": 0}, "on_each_pair's_order": {"agree": 9, "disagree": 0, "too_close_to_tell": 1}}, "PBE0-D3(BJ) against ωB97M-V": {"on_each_member's_sign": {"agree": 5, "disagree": 0}, "on_each_pair's_order": {"agree": 9, "disagree": 0, "too_close_to_tell": 1}, "mean_difference": -10.5, "mean_absolute_difference_as_percent_of_the_mean_size": 2.0, "mean_absolute_difference_in_changes_between_members_as_percent_of_their_mean_size": 5.4}, "r²SCAN-D4 against ωB97M-V": {"on_each_member's_sign": {"agree": 5, "disagree": 0}, "on_each_pair's_order": {"agree": 9, "disagree": 0, "too_close_to_tell": 1}, "mean_difference": -3.64, "mean_absolute_difference_as_percent_of_the_mean_size": 0.7, "mean_absolute_difference_in_changes_between_members_as_percent_of_their_mean_size": 6.4}, "ωB97M(2) against ωB97M-V": {"on_each_member's_sign": {"agree": 5, "disagree": 0}, "on_each_pair's_order": {"agree": 9, "disagree": 0, "too_close_to_tell": 1}, "mean_difference": 8.16, "mean_absolute_difference_as_percent_of_the_mean_size": 1.6, "mean_absolute_difference_in_changes_between_members_as_percent_of_their_mean_size": 5.3}, "CCSD(T) against ωB97M-V": {"on_each_member's_sign": {"agree": 5, "disagree": 0}, "on_each_pair's_order": {"agree": 9, "disagree": 0, "too_close_to_tell": 1}, "mean_difference": 15.3, "mean_absolute_difference_as_percent_of_the_mean_size": 3.0, "mean_absolute_difference_in_changes_between_members_as_percent_of_their_mean_size": 19.1}}}, {"quantity": "the length of the bond that breaks, in Å", "methods_and_checks": ["Relaxed in PBE0-D3(BJ), in the DFT code. On 33 measured gas-phase bond lengths, PBE0-D3(BJ) is off by a mean of 0.009 Å (0.5%), and passes the marks that were set beforehand."], "members": [{"member": "GeHF3 (Z = H)", "PBE0-D3(BJ)": 1.702}, {"member": "GeMeF3 (Z = Me)", "PBE0-D3(BJ)": 1.709}, {"member": "GeF4 (Z = F)", "PBE0-D3(BJ)": 1.686}, {"member": "GeF3Cl (Z = Cl)", "PBE0-D3(BJ)": 1.693}, {"member": "GeF3(OH) (Z = OH, hydroxo)", "PBE0-D3(BJ)": 1.698}]}]}